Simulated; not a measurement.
{"formula": "BaSrCrO4", "space_group": "P2_1/m", "property": "magnetic ground state among collinear orders", "method": {"name": "r²SCAN+U (U = 1 eV on Cr)", "program": "dft", "known_error": "On oxides and halides with a U in our tests, it told rightly whether a magnet has a net moment or is an antiferromagnet in 158 of 184, missed measured ordered moments by 0.3 μB on average, and gave an order to 10 of 11 that really have none. Its competing phases and elements may have used one too. Put on one zero, their energies agreed within 0.13 meV per atom in nine of ten, but about one magnetic run in fifty ended in another state."}, "notes": ["The moments are spins alone, and a site's is that within a sphere whose radius is about 0.4 of its atom's shortest bond.", "In our tests on oxides, the gap in r²SCAN with a U missed measured ones by 0.5 eV on average, and was about as often too wide as too narrow."], "caution": "Some of these results are doubtful; see the notes after them.", "values": {"magnetic_order": "antiferromagnetic", "kind_of_order_is_decided_in_this_method": false, "net_moment_μB_per_formula_unit": 0.0, "site_moments_μB": {"Cr": [1.47, -1.47]}, "list_of_orders": [{"order": "the ground state's order (spins opposed in half of the Cr–Cr pairs at 4.42 Å, half at 5.46 Å, all at 5.90 Å and all at 7.26 Å)", "energy_meV_per_magnetic_atom": -0.5}, {"order": "spins opposed in half of the Cr–Cr pairs at 4.42 Å, half at 5.46 Å, none at 5.90 Å and none at 7.26 Å", "energy_meV_per_magnetic_atom": -0.3}, {"order": "spins opposed in all of the Cr–Cr pairs at 4.42 Å, none at 5.46 Å, all at 5.90 Å and all at 7.26 Å", "energy_meV_per_magnetic_atom": -0.2}, {"order": "spins opposed in half of the Cr–Cr pairs at 4.42 Å, half at 5.46 Å, all at 5.90 Å and none at 7.26 Å", "energy_meV_per_magnetic_atom": -0.2}, {"order": "parallel spins", "energy_meV_per_magnetic_atom": 0}]}, "structure": {"cell": {"a": 5.899, "b": 5.859, "c": 7.255, "beta": 108.8}, "sites": [["Ba", "2e", 0.2108, 0.25, 0.4308], ["Sr", "2e", 0.3039, 0.25, 0.9613], ["Cr", "2e", 0.7498, 0.25, 0.8123], ["O", "2e", 0.9173, 0.25, 0.0597], ["O", "2e", 0.9351, 0.25, 0.6623], ["O", "4f", 0.4571, 0.5191, 0.2384]], "relaxed_in": "r²SCAN+U (U = 1 eV on Cr)", "starting_structure": "a calculated one from the Alexandria database"}, "ground_state": {"method": "r²SCAN+U", "program": "dft", "energy_above_hull_meV_per_atom": 49}, "notes_on_the_results": {"notes": ["By their coarse meshes of k-points, the list's energies can be several meV off.", "The lowest orders that were compared lie within 1 meV per magnetic atom of each other, so in this method the crystal would order only below about 10 K, if at all, unless other pairs of spins couple more strongly.", "The magnetic order is undecided, since the lowest states are too close to rank with confidence. One of them has a net moment of 2.0 μB per formula unit, and the values are for another. Spins are opposed in half of the Cr–Cr pairs at 4.42 Å and in half at 5.40 Å. The spins form (1 1 −1) layers 1.5 to 2.4 Å apart, two up and two down.", "This is the lowest state found from 13 collinear starts. The list's distances and energies, per Cr, are from rougher runs with fewer k-points, on the structure relaxed from parallel spins. With the full k-points, and relaxed only where that promised a gain, this state lies 0.5 meV per Cr below parallel spins. Relaxing this order promised next to no gain, so its structure is the one to which the parallel start relaxed. The gap depends on the order: in r²SCAN+U and on the same k-points, another state, with a net moment of 2.0 μB per formula unit, has a gap that is 0.19 eV narrower. The list leaves out further states, from −0.1 up.", "The electrons with a U may settle in several states, and this is the lowest that a search found in this cell."]}}